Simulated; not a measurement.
{"formula": "LaTbNBr3", "space_group": "C2/m", "property": "Bader charges", "method": {"name": "r²SCAN+rVV10, with Bader's analysis of the density", "program": "our DFT code", "known_error": "In our tests on ten compounds of lanthanides with 4f in the core, our DFT code's charge on the lanthanide was 0.03 to 0.08 e higher than VASP's, and no other element's differed by more."}, "notes": ["A Bader charge is not an oxidation state: in a salt it's usually smaller, and in an alloy it also counts how the atoms share the space.", "Our own script averages the atoms' charges, and gives any maximum of the density on a bond between two like atoms of a non-metal or metalloid to those atoms.", "The remaining notes are on the crystal's structure and ground state.", "Tb is calculated as trivalent, with its 4f electrons held in the core, so their moment and levels are left out. Its PAW file is pslibrary's, regenerated with an added f projector that was set by agreement with VASP.", "The gap in r²SCAN+rVV10 is usually too narrow, but the 4f levels that are left out, above all Pr's and Tb's, can really lie inside a wide gap, and make the real one narrower still."], "values": {"mean_charges_e": {"La": 1.95, "Tb": 1.92, "N": -1.75, "Br": -0.71}, "mean_basin_volumes_Å3": {"La": 20.9, "Tb": 16.4, "N": 17.8, "Br": 35.9}}, "structure": {"cell": {"a": 16.838, "b": 4.01, "c": 11.191, "beta": 119.42}, "sites": [["La", "4i", 0.1331, 0, 0.2875], ["Tb", "4i", 0.4171, 0, 0.043], ["N", "4i", 0.43, 0, 0.8513], ["Br", "4i", 0.0589, 0, 0.7525], ["Br", "4i", 0.2232, 0, 0.1104], ["Br", "4i", 0.3432, 0, 0.4829]], "relaxed_in": "r²SCAN+rVV10", "starting_structure": "a calculated one from the Open Quantum Materials Database"}, "ground_state": {"method": "r²SCAN+rVV10", "program": "our DFT code", "energy_above_hull_meV_per_atom": 32, "magnetic_order_without_4f_moments": "none"}, "run_times": {"this_property": ["Our DFT code, r²SCAN+rVV10 single point with Bader charges (12 atoms, 120 k-points): 24 s on 16 vCPUs (Intel Xeon)."]}}